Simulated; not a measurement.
{"formula": "MnGa2Al6", "space_group": "P-62m", "property": "Raman spectrum", "method": {"name": "harmonic modes at Γ, from force constants by displacements in r²SCAN", "program": "The DFT code, with our own scripts for the modes and their symmetries", "known_error": "In our tests on 8 metals, half of 23 measured Raman lines were met within 2.1%, but three were 13 to 15% off."}, "notes": ["The lines' areas aren't calculated.", "Scattering by magnons is left out.", "The k-points can move a metal's low modes far: in our tests a denser mesh raised one by half in one metal, and made a large imaginary one real in another.", "The remaining notes are on the crystal's structure and ground state.", "r²SCAN can give a metal moments that are too large, or that the real one lacks, and can choose the wrong order."], "caution": "Some of these results are doubtful; see the notes after them.", "values": {"lines_allowed_by_symmetry": 10, "strongest_line_cm-1": null, "strongest_line_percent_of_area": null, "strongest_line_efficiency_1e-9_per_cm_per_sr": null, "total_efficiency_1e-9_per_cm_per_sr": null, "lines": [{"frequency_cm-1": 116, "symmetry": "E′", "kinetic_energy_and_motion": "Ga 69%, Al 28%"}, {"frequency_cm-1": 132, "symmetry": "E″", "kinetic_energy_and_motion": "Al 100%"}, {"frequency_cm-1": 166, "symmetry": "E′", "kinetic_energy_and_motion": "Mn 37%, Al 36%, Ga 26%"}, {"frequency_cm-1": 187, "symmetry": "E″", "kinetic_energy_and_motion": "Al 100%"}, {"frequency_cm-1": 200, "symmetry": "A1′", "kinetic_energy_and_motion": "Al 100%"}, {"frequency_cm-1": 225, "symmetry": "E′", "kinetic_energy_and_motion": "Al 60%, Ga 37%"}, {"frequency_cm-1": 246, "symmetry": "E′", "kinetic_energy_and_motion": "Al 70%, Ga 22%"}, {"frequency_cm-1": 262, "symmetry": "A1′", "kinetic_energy_and_motion": "Al 100%"}, {"frequency_cm-1": 293, "symmetry": "E′", "kinetic_energy_and_motion": "Al 92%"}, {"frequency_cm-1": 306, "symmetry": "E′", "kinetic_energy_and_motion": "Al 69%, Mn 28%"}], "optical_modes_by_where_symmetry_allows_them": {"Raman": "2A1′ + 2E″", "infrared": "3A2″", "Raman and infrared": "6E′", "neither Raman nor infrared": "A1″ + 2A2′"}}, "structure": {"cell": {"a": 7.362, "c": 2.995}, "sites": [["Mn", "1a", 0, 0, 0], ["Ga", "2d", "1/3", "2/3", 0.5], ["Al", "3f", 0.3619, 0, 0], ["Al", "3g", 0.7169, 0, 0.5]], "relaxed_in": "r²SCAN", "starting_structure": "a calculated one from the Alexandria database"}, "ground_state": {"method": "r²SCAN", "program": "dft", "energy_above_hull_meV_per_atom": 88, "magnetic_order": "ferromagnetic"}, "notes_on_the_results": {"notes": ["In r²SCAN the crystal has no gap, so any laser would be in resonance.", "Its harmonic spectrum, by frozen waves, has a mode of 31i cm⁻¹ at A, so the crystal may distort at 0 K, and all of this is for the undistorted structure. r²SCAN can invent an imaginary mode in a magnetic metal: in our test it gave a stable ferromagnet (hcp Co) a large one, in two programs."]}, "run_times": {"this_property": ["r²SCAN finite-difference Γ-point phonons with their ground state (9 atoms, 833 k-points, spin-polarised): 5.8 min on 16 vCPUs (Intel Xeon)."]}}